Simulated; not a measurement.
{"material": "amorphous SiO₂/largely crystalline HfO₂ with an oxide layer of 50% Be and 50% Ge", "family": "dipole layers between amorphous silica and largely crystalline hafnia", "design": {"dopant": "Be", "codopant": "Ge", "share": 50}, "added_cations_1e14_per_cm2": {"Be": 3.63, "Ge": 3.63}, "method": "Learned potentials made this structure. NEP89 quenched the two films, and PET-MAD relaxed them, and then, with every mass set to 25 u, melted the middle of the stack at 5000 K, held it at 3200 K for 4.5 ps, cooled it to 1400 K in 9 ps and then to 100 K, and relaxed it. r²SCAN at 500 eV (PAW, Γ point, dipole correction) then relaxed it for up to 12 steps, towards 0.12 eV/Å. Atoms tagged 0 stayed where the potentials put them, and those tagged 2 moved as one body. The undoped stacks' and crystalline oxides' values were calculated beforehand in the DFT code, with the same PAW files. A threshold shift is the vacuum step of a blank, which is the same stack with a layer of HfO₂, less this stack's.", "check_against_measurements": "This method missed its check: for six elements, differences between mean shifts were 0.32 V off, where 0.25 was allowed and predicting no change gives 0.44. That supports a large change's direction, and not its size. The other quantities are unchecked. No measured shift was compared for Be. No measured shift was compared for Ge.", "limits": "There is no silicon channel, gate metal or fixed charge, and the layer was put at the interface by hand. The potentials have no explicit long-range electrostatics. PET-MAD's energies favour large dipoles more than r²SCAN's do, so it probably exaggerates differences between layers. The slab's free faces can set its gap. The melt's height is fixed by an assumed volume for each oxide, which the added thickness mostly repeats.", "note": "This is one small glass. Its step scatters from glass to glass by 0.6 to 1.2 V, depending on the layer, so only the mean of many is a prediction. A state's shares are as the DFT code divides it among the atoms, and another division would give other shares.", "zero_of_the_shifts": "The blank only adds HfO₂ to HfO₂, which should shift nothing, yet its vacuum step lies 0.26 ± 0.05 V from that of the stack with no layer, for an unknown cause. So the zero of these shifts is unsure by about that much, and those from the blank were mostly more negative than the measured ones.", "threshold_shift_of_all_cells_V": {"mean": 0.158, "standard_error": 0.072, "cells": 126, "mean_from_the_stack_with_no_layer": 0.423}, "r2SCAN": {"vacuum_step_hafnia_less_silica_eV": -2.167, "slab_gap_eV": 3.741, "highest_filled_state_shares": {"O": 0.95, "Si": 0.03, "Hf": 0.0, "Be": 0.02, "Ge": 0.0}, "lowest_empty_state_shares": {"O": 0.4, "Si": 0.0, "Hf": 0.6, "Be": 0.0, "Ge": 0.0}, "threshold_shift_V": 0.901, "largest_force_left_eV_per_angstrom": 0.514, "dopants": {"Be": {"effective_coordination_number": 3.49, "oxygen_bond_angstrom": 1.614, "share_of_its_oxygens_on_Si": 0.46, "share_of_its_oxygens_on_Hf": 0.46}, "Ge": {"effective_coordination_number": 4.1, "oxygen_bond_angstrom": 1.768, "share_of_its_oxygens_on_Si": 0.33, "share_of_its_oxygens_on_Hf": 0.4}}, "Si_O_Si_bridges": 42, "oxygens_on_one_Si": 12, "O_O_bonds": 0}, "structure_from_the_learned_potentials": {"cell_angstrom": [10.5, 10.5, 28.0], "elements": "O O Si O O O O O O Si Si O Si Si Si O O O Si O O O Si O O O Si Si O O Si O O O Si O Si O O Si O O O O O Si O Si O Si Si O O Si Si Si O O O O O Si O O O O Si Si O O O O Hf O O Hf Hf O O Hf O O O Hf O O O O O O O O O Hf O O O Hf Hf O O Hf O Hf O O Hf O Hf O Hf O O O Hf O Hf Hf O O O O O Hf Hf O Hf Hf Hf Hf O O O O O O Hf O O O O Hf O O O O Be Be O Ge O O Ge Ge O O Ge O O Be O O O Be", "tags": "01111011100000101111101111100001011011100010001001100011011011101101010121122121111122211211222211222111122221212111122222112112111111221122222211111111111111111111", "positions_angstrom": [[4.499, 5.243, 8.034], [2.078, 2.831, 9.673], [5.282, 4.612, 12.101], [6.887, 9.09, 11.195], [0.668, 5.931, 14.708], [5.368, 9.921, 7.863], [6.419, 5.732, 12.663], [8.923, 0.313, 10.514], [0.203, 6.416, 9.672], [0.792, 3.009, 8.684], [7.914, 2.068, 6.41], [8.447, 5.785, 8.543], [2.76, 0.124, 5.669], [0.438, 2.083, 5.899], [9.102, 6.56, 9.801], [2.792, 8.955, 5.256], [2.095, 7.791, 10.981], [8.854, 8.164, 9.929], [0.916, 10.089, 15.558], [8.445, 5.736, 11.019], [7.42, 9.951, 17.271], [0.823, 3.657, 5.514], [3.56, 8.31, 10.609], [5.984, 1.257, 9.881], [0.318, 8.868, 14.567], [9.733, 2.142, 12.385], [2.2, 1.985, 11.051], [3.788, 9.513, 8.057], [1.086, 4.467, 7.965], [6.609, 2.054, 5.404], [2.963, 7.455, 6.087], [4.491, 7.217, 9.859], [4.731, 3.863, 5.779], [5.613, 3.003, 12.112], [4.14, 5.661, 9.55], [4.02, 1.155, 5.251], [1.413, 6.314, 10.743], [3.644, 1.418, 14.045], [4.345, 8.626, 12.012], [8.201, 5.135, 7.086], [9.337, 1.757, 5.656], [6.716, 5.608, 6.517], [1.002, 0.883, 10.983], [8.079, 3.522, 7.114], [2.84, 0.066, 7.288], [6.01, 0.874, 8.279], [5.098, 4.792, 10.504], [5.057, 2.26, 5.937], [9.622, 5.495, 6.316], [9.972, 1.492, 10.905], [8.971, 2.801, 13.677], [3.342, 8.028, 7.564], [1.396, 0.926, 5.209], [5.08, 5.308, 6.504], [5.285, 1.594, 11.337], [8.062, 5.557, 12.568], [7.493, 1.018, 7.6], [3.698, 1.442, 11.104], [4.118, 5.223, 13.039], [1.676, 6.366, 6.104], [2.607, 5.462, 10.023], [5.821, 9.348, 12.371], [10.031, 2.654, 9.709], [4.261, 6.503, 5.706], [3.492, 9.598, 9.645], [9.814, 3.451, 14.974], [0.707, 5.04, 6.453], [8.509, 9.304, 11.046], [0.707, 1.94, 7.481], [1.929, 2.812, 12.458], [5.08, 1.998, 7.55], [8.16, 4.013, 13.024], [9.261, 4.566, 21.252], [5.806, 10.184, 19.241], [2.46, 7.33, 18.283], [4.01, 1.98, 22.357], [7.51, 1.981, 22.359], [3.725, 1.806, 16.828], [5.758, 5.929, 22.732], [5.811, 8.513, 16.938], [2.153, 9.992, 18.969], [7.577, 4.614, 17.177], [0.558, 2.279, 17.213], [9.155, 8.729, 17.414], [0.505, 8.703, 20.976], [9.262, 3.124, 22.781], [4.009, 8.702, 20.973], [4.014, 4.618, 17.269], [8.0, 1.604, 14.17], [4.013, 5.981, 20.774], [9.22, 2.104, 18.93], [9.332, 7.333, 18.91], [7.504, 8.701, 20.974], [9.254, 9.815, 21.259], [7.507, 5.982, 20.774], [9.255, 0.681, 22.732], [2.188, 4.836, 19.078], [0.546, 6.202, 18.536], [5.757, 9.819, 21.262], [7.514, 3.452, 20.966], [2.258, 3.122, 22.775], [0.505, 0.905, 18.682], [5.766, 2.073, 18.51], [5.82, 3.65, 17.299], [9.341, 4.816, 18.996], [0.51, 5.983, 20.772], [5.762, 4.569, 21.251], [5.758, 0.684, 22.738], [0.506, 7.226, 22.362], [2.769, 7.465, 14.369], [4.008, 7.227, 22.362], [8.553, 9.602, 15.177], [9.253, 8.37, 22.786], [5.828, 4.856, 19.115], [9.338, 3.396, 17.35], [5.627, 7.316, 18.559], [7.573, 6.131, 18.613], [0.508, 1.979, 22.356], [2.257, 5.927, 22.728], [4.012, 3.451, 20.964], [2.258, 0.68, 22.729], [0.505, 0.732, 20.773], [6.014, 8.548, 13.747], [7.48, 0.885, 18.714], [7.504, 7.226, 22.363], [5.08, 7.084, 15.812], [2.27, 3.395, 17.437], [2.257, 9.814, 21.257], [4.596, 7.027, 13.904], [4.01, 6.086, 18.693], [7.898, 1.882, 16.806], [9.278, 10.03, 19.094], [2.364, 2.028, 18.926], [4.127, 9.484, 17.504], [4.015, 0.732, 20.775], [2.257, 8.37, 22.785], [4.044, 0.678, 18.641], [0.552, 4.742, 17.029], [7.505, 0.732, 20.776], [0.51, 3.452, 20.962], [5.755, 8.373, 22.791], [2.261, 4.566, 21.251], [9.258, 5.929, 22.73], [5.76, 3.126, 22.777], [1.984, 3.541, 15.262], [5.849, 0.258, 15.526], [9.318, 9.052, 13.92], [2.637, 8.9, 17.761], [5.646, 3.092, 15.404], [4.746, 1.622, 15.339], [1.092, 0.897, 14.665], [9.19, 9.149, 12.467], [7.638, 0.576, 15.534], [1.302, 7.485, 15.305], [2.076, 9.143, 16.211], [7.64, 7.429, 17.036], [2.098, 2.247, 14.087], [0.828, 5.772, 12.106], [0.251, 7.436, 16.836], [10.494, 6.093, 13.295], [10.486, 10.326, 16.89], [9.005, 6.478, 13.457], [5.695, 0.459, 12.429], [0.596, 4.477, 15.318]]}, "structure_after_r2SCAN": {"cell_angstrom": [10.5, 10.5, 28.0], "elements": "O O Si O O O O O O Si Si O Si Si Si O O O Si O O O Si O O O Si Si O O Si O O O Si O Si O O Si O O O O O Si O Si O Si Si O O Si Si Si O O O O O Si O O O O Si Si O O O O Hf O O Hf Hf O O Hf O O O Hf O O O O O O O O O Hf O O O Hf Hf O O Hf O Hf O O Hf O Hf O Hf O O O Hf O Hf Hf O O O O O Hf Hf O Hf Hf Hf Hf O O O O O O Hf O O O O Hf O O O O Be Be O Ge O O Ge Ge O O Ge O O Be O O O Be", "tags": "01111011100000101111101111100001011011100010001001100011011011101101010121122121111122211211222211222111122221212111122222112112111111221122222211111111111111111111", "positions_angstrom": [[4.499, 5.243, 8.034], [2.144, 2.796, 9.593], [5.477, 4.446, 12.086], [7.058, 8.946, 11.231], [0.913, 5.633, 14.529], [5.368, 9.921, 7.863], [6.644, 5.549, 12.712], [8.976, 0.292, 10.442], [0.276, 6.518, 9.573], [0.792, 3.009, 8.684], [7.914, 2.068, 6.41], [8.447, 5.785, 8.543], [2.76, 0.124, 5.669], [0.438, 2.083, 5.899], [9.173, 6.666, 9.669], [2.792, 8.955, 5.256], [2.164, 7.733, 11.031], [8.858, 8.25, 9.594], [1.14, 9.733, 15.231], [8.546, 6.007, 11.01], [7.867, 9.525, 16.998], [0.823, 3.657, 5.514], [3.603, 8.298, 10.605], [6.116, 1.159, 9.871], [0.58, 8.446, 14.314], [9.965, 2.037, 12.273], [2.335, 1.877, 10.903], [3.788, 9.513, 8.057], [1.086, 4.467, 7.965], [6.609, 2.054, 5.404], [2.963, 7.455, 6.087], [4.542, 7.191, 9.876], [4.731, 3.863, 5.779], [5.868, 2.868, 12.02], [4.194, 5.637, 9.566], [4.02, 1.155, 5.251], [1.455, 6.305, 10.669], [3.866, 1.098, 13.83], [4.413, 8.739, 11.922], [8.201, 5.135, 7.086], [9.337, 1.757, 5.656], [6.716, 5.608, 6.517], [1.128, 0.779, 10.786], [8.079, 3.522, 7.114], [2.84, 0.066, 7.288], [6.01, 0.874, 8.279], [5.163, 4.772, 10.539], [5.057, 2.26, 5.937], [9.622, 5.495, 6.316], [10.101, 1.397, 10.793], [9.252, 2.75, 13.521], [3.342, 8.028, 7.564], [1.396, 0.926, 5.209], [5.08, 5.308, 6.504], [5.434, 1.453, 11.317], [8.281, 5.655, 12.533], [7.493, 1.018, 7.6], [3.85, 1.374, 11.018], [4.39, 4.909, 13.166], [1.676, 6.366, 6.104], [2.655, 5.427, 10.004], [5.918, 9.19, 12.336], [10.064, 2.647, 9.705], [4.261, 6.503, 5.706], [3.456, 9.569, 9.628], [10.161, 3.176, 14.851], [0.707, 5.04, 6.453], [8.639, 9.239, 10.874], [0.707, 1.94, 7.481], [2.083, 2.647, 12.344], [5.08, 1.998, 7.55], [8.726, 4.162, 12.957], [9.7, 4.11, 20.943], [6.238, 9.645, 18.867], [2.88, 6.944, 17.982], [4.449, 1.523, 22.049], [7.949, 1.524, 22.051], [4.115, 1.447, 16.556], [6.198, 5.472, 22.424], [6.25, 8.22, 17.089], [2.531, 9.565, 18.674], [8.005, 4.201, 16.89], [0.983, 1.885, 16.958], [9.551, 8.288, 17.203], [0.945, 8.246, 20.667], [9.701, 2.667, 22.473], [4.448, 8.245, 20.664], [4.454, 4.156, 17.011], [8.145, 1.653, 13.936], [4.452, 5.524, 20.465], [9.627, 1.661, 18.639], [9.741, 6.897, 18.687], [7.943, 8.244, 20.666], [9.693, 9.358, 20.95], [7.946, 5.525, 20.465], [9.694, 0.224, 22.423], [2.654, 4.449, 18.795], [1.0, 5.812, 18.295], [6.196, 9.362, 20.953], [7.953, 2.995, 20.657], [2.698, 2.665, 22.467], [0.909, 0.48, 18.379], [6.179, 1.602, 18.246], [6.27, 3.196, 17.026], [9.764, 4.374, 18.734], [0.949, 5.526, 20.464], [6.201, 4.112, 20.942], [6.197, 0.227, 22.43], [0.945, 6.769, 22.053], [3.161, 7.056, 14.329], [4.447, 6.77, 22.053], [8.844, 9.426, 14.674], [9.693, 7.913, 22.478], [6.264, 4.398, 18.799], [9.763, 3.005, 17.08], [6.141, 6.903, 18.584], [8.003, 5.684, 18.348], [0.947, 1.522, 22.047], [2.696, 5.47, 22.42], [4.451, 2.994, 20.655], [2.697, 0.223, 22.42], [0.945, 0.275, 20.464], [6.093, 8.268, 13.667], [7.928, 0.468, 18.397], [7.943, 6.769, 22.054], [5.341, 6.629, 16.086], [2.693, 3.014, 17.185], [2.696, 9.357, 20.948], [5.012, 6.605, 14.132], [4.483, 5.711, 18.309], [8.268, 1.513, 16.525], [9.706, 9.589, 18.831], [2.778, 1.607, 18.664], [4.469, 9.134, 17.189], [4.454, 0.275, 20.466], [2.696, 7.913, 22.476], [4.416, 0.311, 18.327], [0.974, 4.383, 16.808], [7.944, 0.275, 20.467], [0.949, 2.995, 20.653], [6.194, 7.916, 22.482], [2.7, 4.109, 20.942], [9.697, 5.472, 22.422], [6.199, 2.669, 22.468], [2.324, 3.22, 15.062], [6.225, 0.036, 15.274], [9.469, 8.416, 13.541], [2.997, 8.538, 17.435], [5.937, 2.827, 15.11], [5.076, 1.336, 15.015], [1.298, 0.566, 14.367], [9.543, 8.897, 12.111], [7.982, 0.36, 15.097], [1.633, 7.175, 15.106], [2.354, 8.876, 15.926], [8.022, 7.028, 16.817], [2.327, 1.926, 13.889], [0.792, 5.664, 11.956], [0.661, 7.079, 16.654], [10.637, 5.957, 13.237], [10.742, 9.96, 16.589], [9.173, 6.654, 13.484], [5.896, 0.33, 12.414], [0.975, 4.183, 15.134]]}, "run_times": ["melt and quench of 2 cells with the learned potential PET-MAD, 64 runs (164 atoms): 3,076 to 6,267 s each on 4 vCPUs (AMD EPYC).", "r²SCAN relaxation, 128 runs (164 atoms): 103 to 547 s each on 16 vCPUs (AMD EPYC, Intel Xeon).", "HSE06 single point, 4 runs (164 atoms): 415 to 1,285 s each on 16 vCPUs (AMD EPYC, Intel Xeon)."]}